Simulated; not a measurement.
{"material": "amorphous SiO₂/largely crystalline HfO₂ with an oxide layer of 50% Ga and 50% Zr", "family": "dipole layers between amorphous silica and largely crystalline hafnia", "design": {"dopant": "Zr", "codopant": "Ga", "share": 50}, "added_cations_1e14_per_cm2": {"Ga": 3.63, "Zr": 3.63}, "method": "Learned potentials made this structure. NEP89 quenched the two films, and PET-MAD relaxed them, and then, with every mass set to 25 u, melted the middle of the stack at 5000 K, held it at 3200 K for 4.5 ps, cooled it to 1400 K in 9 ps and then to 100 K, and relaxed it. r²SCAN at 500 eV (PAW, Γ point, dipole correction) then relaxed it for up to 12 steps, towards 0.12 eV/Å. Atoms tagged 0 stayed where the potentials put them, and those tagged 2 moved as one body. The undoped stacks' and crystalline oxides' values were calculated beforehand in the DFT code, with the same PAW files. A threshold shift is the vacuum step of a blank, which is the same stack with a layer of HfO₂, less this stack's.", "check_against_measurements": "This method missed its check: for six elements, differences between mean shifts were 0.32 V off, where 0.25 was allowed and predicting no change gives 0.44. That supports a large change's direction, and not its size. The other quantities are unchecked. No measured shift was compared for Ga. No measured shift was compared for Zr.", "limits": "There is no silicon channel, gate metal or fixed charge, and the layer was put at the interface by hand. The potentials have no explicit long-range electrostatics. PET-MAD's energies favour large dipoles more than r²SCAN's do, so it probably exaggerates differences between layers. The slab's free faces can set its gap. The melt's height is fixed by an assumed volume for each oxide, which the added thickness mostly repeats.", "note": "This is one small glass. Its step scatters from glass to glass by 0.6 to 1.2 V, depending on the layer, so only the mean of many is a prediction. A state's shares are as the DFT code divides it among the atoms, and another division would give other shares.", "zero_of_the_shifts": "The blank only adds HfO₂ to HfO₂, which should shift nothing, yet its vacuum step lies 0.26 ± 0.05 V from that of the stack with no layer, for an unknown cause. So the zero of these shifts is unsure by about that much, and those from the blank were mostly more negative than the measured ones.", "threshold_shift_of_all_cells_V": {"mean": 0.006, "standard_error": 0.062, "cells": 125, "mean_from_the_stack_with_no_layer": 0.278}, "r2SCAN": {"vacuum_step_hafnia_less_silica_eV": -0.595, "slab_gap_eV": 3.96, "highest_filled_state_shares": {"O": 0.95, "Si": 0.0, "Hf": 0.04, "Zr": 0.0, "Ga": 0.01}, "lowest_empty_state_shares": {"O": 0.59, "Si": 0.34, "Hf": 0.01, "Zr": 0.0, "Ga": 0.05}, "threshold_shift_V": -0.827, "largest_force_left_eV_per_angstrom": 0.053, "dopants": {"Ga": {"effective_coordination_number": 3.99, "oxygen_bond_angstrom": 1.858, "share_of_its_oxygens_on_Si": 0.43, "share_of_its_oxygens_on_Hf": 0.57}, "Zr": {"effective_coordination_number": 5.01, "oxygen_bond_angstrom": 2.073, "share_of_its_oxygens_on_Si": 0.25, "share_of_its_oxygens_on_Hf": 0.85}}, "Si_O_Si_bridges": 39, "oxygens_on_one_Si": 17, "O_O_bonds": 0}, "structure_from_the_learned_potentials": {"cell_angstrom": [10.5, 10.5, 29.0], "elements": "O O Si O O O O O O Si Si O Si Si Si O O O Si O O O Si O O O Si Si O O Si O O O Si O Si O O Si O O O O O Si O Si O Si Si O O Si Si Si O O O O O Si O O O O Si Si O O O O Hf Hf O Hf O O Hf O Hf O O Hf Hf O Hf O Hf O O O O O O Hf O O O O O Hf O Hf O O Hf Hf O O Hf O O O O O O O O O Hf O O O O Hf O O Hf Hf Hf O O Hf O Hf Hf O O O O O Hf O Zr O Zr O Ga O O O O O Zr O O O O O O O Ga Zr Ga Ga", "tags": "1000010001111101010001000001111010010001110111011001110010010001001010101112121211112221212222111111221111212121222121221211221211112222222211221111111111111111111111", "positions_angstrom": [[5.05, 4.44, 10.228], [2.27, 1.735, 8.482], [4.449, 5.534, 6.284], [8.019, 7.15, 5.292], [8.524, 3.012, 6.516], [0.049, 4.979, 10.62], [5.318, 6.712, 5.543], [0.569, 9.319, 8.732], [6.514, 10.289, 7.782], [2.947, 0.775, 9.653], [1.786, 8.385, 14.32], [6.774, 0.499, 11.14], [0.591, 1.056, 11.6], [4.513, 9.057, 13.357], [6.81, 8.898, 8.599], [1.811, 7.076, 15.25], [5.598, 1.404, 5.919], [8.35, 9.063, 9.205], [6.651, 0.181, 6.184], [6.735, 7.722, 7.489], [9.37, 0.597, 7.935], [4.459, 9.911, 11.993], [8.494, 4.187, 7.629], [1.124, 5.967, 8.407], [9.398, 8.479, 6.982], [2.342, 7.92, 7.26], [1.857, 1.486, 6.894], [9.778, 3.597, 10.315], [4.336, 1.328, 10.311], [3.112, 4.618, 16.333], [7.983, 4.377, 12.742], [7.057, 4.287, 8.329], [6.075, 8.316, 9.906], [2.818, 5.676, 6.19], [5.484, 4.293, 8.674], [4.853, 3.447, 14.831], [4.62, 2.615, 6.416], [8.17, 0.663, 5.747], [8.886, 5.684, 7.212], [5.242, 0.767, 11.565], [3.156, 8.222, 13.44], [7.938, 0.059, 13.86], [1.88, 10.378, 6.662], [2.006, 9.777, 15.21], [0.15, 2.309, 10.688], [1.073, 6.047, 10.025], [4.791, 5.529, 7.879], [3.979, 3.314, 16.163], [5.165, 1.674, 12.927], [1.972, 9.331, 7.895], [1.638, 6.504, 6.94], [8.563, 3.606, 11.393], [9.933, 10.373, 11.47], [4.067, 5.572, 10.77], [9.27, 1.555, 6.612], [6.573, 7.714, 5.87], [0.786, 7.463, 10.674], [0.367, 1.914, 6.335], [4.869, 4.063, 5.684], [7.072, 3.264, 13.515], [4.868, 2.918, 8.018], [9.285, 6.987, 6.33], [3.149, 9.836, 8.887], [7.197, 5.637, 12.095], [9.59, 3.572, 8.657], [6.321, 9.27, 5.397], [5.91, 2.392, 14.181], [9.541, 9.507, 8.238], [1.933, 0.519, 10.889], [3.066, 2.214, 6.097], [2.555, 5.414, 10.446], [0.346, 6.641, 5.939], [3.072, 1.771, 18.491], [9.852, 1.768, 18.178], [10.085, 8.447, 19.814], [3.067, 0.742, 22.171], [6.481, 0.515, 19.968], [8.317, 9.834, 21.692], [4.852, 9.636, 19.589], [6.566, 7.429, 23.706], [6.615, 7.449, 11.676], [8.253, 3.106, 17.518], [10.057, 5.715, 20.053], [6.594, 7.395, 17.502], [10.067, 5.99, 22.182], [3.063, 4.616, 23.656], [8.32, 3.325, 23.279], [8.416, 8.372, 11.879], [4.818, 8.577, 23.277], [1.472, 7.775, 18.27], [1.318, 7.106, 21.89], [4.816, 1.86, 21.886], [4.817, 7.108, 21.888], [3.065, 9.866, 23.639], [4.85, 6.158, 18.222], [8.327, 9.519, 19.482], [8.215, 5.706, 18.115], [1.014, 5.266, 17.971], [8.514, 8.186, 17.929], [6.469, 8.47, 19.398], [10.065, 7.428, 23.705], [3.067, 5.989, 22.183], [4.788, 0.527, 17.936], [1.246, 4.196, 19.619], [9.894, 6.141, 16.28], [6.561, 5.615, 20.157], [6.566, 5.992, 22.18], [1.283, 5.321, 15.966], [10.071, 2.175, 23.699], [3.2, 8.496, 20.028], [8.317, 8.58, 23.277], [4.699, 9.974, 14.713], [8.322, 4.584, 21.7], [1.321, 1.86, 21.88], [1.312, 9.831, 21.692], [6.339, 1.503, 15.523], [6.569, 9.872, 23.649], [3.114, 0.545, 20.086], [4.822, 9.832, 21.693], [10.072, 4.618, 23.657], [1.394, 9.439, 19.566], [3.067, 2.172, 23.706], [8.174, 0.51, 18.076], [0.825, 1.382, 13.148], [4.813, 4.582, 21.7], [4.816, 3.325, 23.281], [1.272, 2.568, 18.224], [6.568, 4.618, 23.651], [3.593, 9.953, 16.493], [8.187, 4.396, 19.587], [10.07, 6.895, 18.378], [2.96, 5.734, 19.99], [8.316, 7.109, 21.888], [10.069, 0.74, 22.173], [6.567, 2.178, 23.702], [1.317, 8.575, 23.277], [6.567, 0.743, 22.174], [3.07, 7.426, 23.708], [10.066, 9.87, 23.648], [8.318, 1.86, 21.886], [9.869, 3.213, 19.692], [4.212, 8.495, 17.653], [1.32, 3.324, 23.278], [1.317, 4.58, 21.697], [4.848, 4.615, 19.524], [10.188, 0.444, 19.76], [8.363, 4.932, 15.989], [10.278, 1.149, 16.327], [10.277, 8.453, 11.796], [3.097, 1.858, 16.136], [6.844, 6.069, 15.966], [6.506, 9.008, 16.408], [0.796, 3.576, 15.164], [0.479, 8.51, 13.43], [6.57, 1.745, 18.086], [2.117, 10.457, 17.873], [8.895, 4.845, 13.99], [4.75, 3.101, 17.624], [4.633, 6.705, 11.614], [5.93, 8.269, 13.327], [6.499, 3.171, 19.49], [3.158, 3.284, 19.785], [3.227, 7.127, 18.7], [1.133, 1.633, 15.099], [8.124, 10.264, 12.122], [6.706, 10.151, 15.064]]}, "structure_after_r2SCAN": {"cell_angstrom": [10.5, 10.5, 29.0], "elements": "O O Si O O O O O O Si Si O Si Si Si O O O Si O O O Si O O O Si Si O O Si O O O Si O Si O O Si O O O O O Si O Si O Si Si O O Si Si Si O O O O O Si O O O O Si Si O O O O Hf Hf O Hf O O Hf O Hf O O Hf Hf O Hf O Hf O O O O O O Hf O O O O O Hf O Hf O O Hf Hf O O Hf O O O O O O O O O Hf O O O O Hf O O Hf Hf Hf O O Hf O Hf Hf O O O O O Hf O Zr O Zr O Ga O O O O O Zr O O O O O O O Ga Zr Ga Ga", "tags": "1000010001111101010001000001111010010001110111011001110010010001001010101112121211112221212222111111221111212121222121221211221211112222222211221111111111111111111111", "positions_angstrom": [[5.022, 4.445, 10.217], [2.27, 1.735, 8.482], [4.449, 5.534, 6.284], [8.019, 7.15, 5.292], [8.524, 3.012, 6.516], [-0.0, 5.0, 10.614], [5.318, 6.712, 5.543], [0.569, 9.319, 8.732], [6.514, 10.289, 7.782], [2.978, 0.791, 9.632], [1.717, 8.643, 14.082], [6.886, 0.664, 10.796], [0.584, 1.064, 11.477], [4.478, 9.272, 13.179], [6.81, 8.898, 8.599], [1.853, 7.313, 14.964], [5.598, 1.404, 5.919], [8.351, 9.047, 9.195], [6.651, 0.181, 6.184], [6.735, 7.722, 7.489], [9.37, 0.597, 7.935], [4.675, 10.108, 11.825], [8.494, 4.187, 7.629], [1.124, 5.967, 8.407], [9.398, 8.479, 6.982], [2.342, 7.92, 7.26], [1.857, 1.486, 6.894], [9.781, 3.598, 10.293], [4.356, 1.456, 10.184], [3.041, 4.881, 15.89], [8.064, 4.555, 12.606], [7.057, 4.287, 8.329], [6.039, 8.352, 9.89], [2.818, 5.676, 6.19], [5.484, 4.293, 8.674], [4.838, 3.607, 14.52], [4.62, 2.615, 6.416], [8.17, 0.663, 5.747], [8.886, 5.684, 7.212], [5.402, 0.963, 11.347], [3.028, 8.607, 13.102], [7.768, 0.309, 13.567], [1.88, 10.378, 6.662], [1.897, 10.031, 14.96], [0.196, 2.327, 10.565], [1.05, 6.041, 10.022], [4.791, 5.529, 7.879], [3.906, 3.576, 15.819], [5.462, 1.976, 12.632], [1.972, 9.331, 7.895], [1.638, 6.504, 6.94], [8.564, 3.575, 11.373], [9.927, 10.399, 11.261], [4.029, 5.565, 10.759], [9.27, 1.555, 6.612], [6.573, 7.714, 5.87], [0.749, 7.464, 10.642], [0.367, 1.914, 6.335], [4.869, 4.063, 5.684], [7.265, 3.595, 13.71], [4.868, 2.918, 8.018], [9.285, 6.987, 6.33], [3.149, 9.836, 8.887], [7.156, 5.665, 11.853], [9.59, 3.572, 8.657], [6.321, 9.27, 5.397], [6.017, 2.606, 14.023], [9.541, 9.507, 8.238], [1.989, 0.542, 10.886], [3.066, 2.214, 6.097], [2.514, 5.391, 10.464], [0.346, 6.641, 5.939], [2.956, 2.096, 18.164], [9.728, 2.073, 17.883], [9.992, 8.764, 19.47], [2.949, 1.073, 21.808], [6.344, 0.833, 19.619], [8.198, 10.165, 21.329], [4.744, 9.92, 19.249], [6.447, 7.76, 23.342], [6.53, 7.503, 11.659], [8.156, 3.411, 17.196], [9.955, 6.036, 19.674], [6.558, 7.557, 17.223], [9.948, 6.321, 21.819], [2.944, 4.947, 23.293], [8.202, 3.656, 22.916], [8.327, 8.454, 11.811], [4.7, 8.908, 22.913], [1.367, 8.114, 17.91], [1.2, 7.437, 21.527], [4.697, 2.192, 21.522], [4.699, 7.439, 21.524], [2.946, 10.197, 23.276], [4.734, 6.455, 17.863], [8.224, 9.801, 19.144], [8.114, 6.001, 17.732], [0.993, 5.582, 17.617], [8.434, 8.472, 17.602], [6.37, 8.768, 19.059], [9.947, 7.759, 23.342], [2.949, 6.32, 21.819], [4.669, 0.831, 17.618], [1.134, 4.514, 19.272], [9.826, 6.41, 15.953], [6.458, 5.959, 19.768], [6.448, 6.323, 21.816], [1.186, 5.572, 15.613], [9.952, 2.506, 23.336], [3.076, 8.799, 19.706], [8.199, 8.911, 22.914], [4.639, 10.26, 14.475], [8.204, 4.915, 21.336], [1.203, 2.191, 21.517], [1.194, 10.162, 21.329], [6.324, 1.694, 15.368], [6.451, 10.203, 23.285], [2.986, 0.856, 19.733], [4.704, 10.164, 21.33], [9.953, 4.949, 23.294], [1.29, 9.762, 19.229], [2.948, 2.503, 23.342], [8.06, 0.804, 17.769], [0.706, 1.452, 13.009], [4.694, 4.913, 21.337], [4.698, 3.656, 22.918], [1.151, 2.883, 17.877], [6.449, 4.95, 23.287], [3.478, 10.259, 16.213], [8.076, 4.71, 19.235], [10.005, 7.216, 18.01], [2.851, 6.058, 19.636], [8.197, 7.44, 21.525], [9.95, 1.072, 21.809], [6.448, 2.509, 23.338], [1.199, 8.906, 22.914], [6.448, 1.074, 21.811], [2.951, 7.757, 23.345], [9.948, 10.201, 23.284], [8.2, 2.191, 21.523], [9.757, 3.536, 19.366], [4.057, 8.824, 17.367], [1.201, 3.655, 22.915], [1.199, 4.911, 21.334], [4.738, 4.927, 19.175], [10.071, 0.765, 19.449], [8.288, 5.167, 15.644], [10.087, 1.391, 16.047], [10.184, 8.483, 11.676], [3.02, 2.132, 15.827], [6.763, 6.281, 15.606], [6.413, 9.161, 16.134], [0.695, 3.788, 14.883], [0.338, 8.696, 13.302], [6.455, 2.03, 17.776], [1.969, 10.81, 17.532], [9.047, 5.251, 13.66], [4.65, 3.411, 17.292], [4.566, 6.733, 11.572], [5.792, 8.33, 13.279], [6.393, 3.498, 19.151], [3.046, 3.611, 19.441], [3.1, 7.438, 18.35], [1.017, 1.85, 14.918], [8.115, 10.365, 11.882], [6.658, 10.34, 14.861]]}, "run_times": ["melt and quench of 2 cells with the learned potential PET-MAD, 64 runs (166 atoms): 2,154 to 4,766 s each on 4 vCPUs (AMD EPYC, Intel Xeon).", "r²SCAN relaxation, 128 runs (166 atoms): 99 to 749 s each on 16 vCPUs (AMD EPYC, Intel Xeon).", "HSE06 single point, 4 runs (166 atoms): 464 to 892 s each on 16 vCPUs (AMD EPYC, Intel Xeon)."]}